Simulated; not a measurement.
{"formula": "Li2FeV(PO4)2F2", "space_group": "P-1", "property": "orbital make-up of the electronic states", "method": {"name": "r²SCAN+U (U = 2.5 eV on Fe and 1 eV on V), with Löwdin's projections of the states", "program": "our DFT code", "known_error": "In our tests on eleven compounds of Cr to Ni, VASP's U, which acts on other orbitals than our DFT code's, gave the d states 1 to 9 points more of the valence edge, in one made the lowest empty state another band's, and moved the d states' centre up by up to 0.4 eV and the anion's p down by up to 0.6 in the five where those were compared, while another choice of orbitals often changes a share by 10 to 60% of itself."}, "notes": ["Our DFT code projects the states on free atoms' orbitals, made orthogonal by Löwdin's method, and our own script averages over energy, so counts and shares are approximate.", "A shell's centre is the mean energy of the middle 80% of its filled states, over all its element's atoms, and its marks are the means around their 10% and 90% points. Its count includes its share of the bonds, so a formally empty shell has one too.", "What a shell has below the lowest energy that is counted, as in the 2s bands of N, O and F, is left out, so its count can be short.", "Energies are from the valence-band top, and states are counted down to −12 eV. A shell may have gaps between its marks, so its centre is a mean and needn't be a level. Weight in a distant band can pull a mark far out, and the centre too.", "The U lowers the filled states of the shell that it acts on and raises the empty ones, so these figures depend on its size.", "The shares of the highest filled and the lowest empty state are means over any states that are degenerate with them. Those within 0.3 eV can differ, since a flatter band nearby can outweigh that state.", "The rest of the states lies in shells that aren't named, such as most elements' outer s, or in no orbital, as between the atoms. Most metals' empty p shells aren't projected on, so their neighbours' counts and shares take in part of that weight.", "The remaining notes are on the crystal's structure and ground state.", "In our tests on oxides, the gap in r²SCAN with a U missed measured ones by 0.5 eV on average, and was about as often too wide as too narrow.", "r²SCAN+U can choose the wrong magnetic order, or give one to a crystal that really has none."], "caution": "The crystal's structure or ground state is in some doubt; see the notes after the results.", "values": {"filled_shells": {"Fe 3d": {"electrons_per_atom": 5.6, "centre_eV": -7.09, "lower_mark_eV": -8.9, "upper_mark_eV": -3.3}, "V 3d": {"electrons_per_atom": 3.0, "centre_eV": -2.27, "lower_mark_eV": -6.8, "upper_mark_eV": 0.0}, "P 3p": {"electrons_per_atom": 1.0, "centre_eV": -6.42, "lower_mark_eV": -7.8, "upper_mark_eV": -3.8}, "O 2p": {"electrons_per_atom": 5.1, "centre_eV": -4.17, "lower_mark_eV": -7.7, "upper_mark_eV": -1.9}, "F 2p": {"electrons_per_atom": 5.7, "centre_eV": -5.31, "lower_mark_eV": -7.0, "upper_mark_eV": -3.6}}, "shares_within_0.3_eV_of_the_valence_band_top_percent": {"V 3d": 74, "O 2p": 17, "F 2p": 4, "Fe 3d": 1, "P 3p": 1, "the rest": 2}, "shares_within_0.3_eV_of_the_conduction_band_bottom_percent": {"Fe 3d": 78, "V 3d": 12, "O 2p": 7, "F 2p": 1, "P 3p": 1, "the rest": 1}, "shares_of_the_highest_filled_state_percent": {"V 3d": 74, "O 2p": 18, "F 2p": 5, "P 3p": 1, "the rest": 2}, "shares_of_the_lowest_empty_state_percent": {"Fe 3d": 87, "V 3d": 5, "O 2p": 5, "F 2p": 1, "P 3p": 1, "the rest": 1}}, "structure": {"cell": {"a": 5.145, "b": 5.311, "c": 7.283, "alpha": 106.95, "beta": 108.61, "gamma": 98.01}, "sites": [["Li", "2i", 0.2695, 0.6182, 0.6856], ["Fe", "1a", 0, 0, 0], ["V", "1b", 0, 0, 0.5], ["P", "2i", 0.3219, 0.6405, 0.2638], ["O", "2i", 0.1234, 0.6628, 0.3879], ["O", "2i", 0.2479, 0.7847, 0.1095], ["O", "2i", 0.3128, 0.3406, 0.1606], ["O", "2i", 0.3688, 0.2397, 0.5778], ["F", "2i", 0.1334, 0.9299, 0.7655]], "relaxed_in": "r²SCAN+U (U = 2.5 eV on Fe and 1 eV on V)", "starting_structure": "a calculated one from the Alexandria database"}, "ground_state": {"method": "r²SCAN+U", "program": "our DFT code", "energy_above_hull_meV_per_atom": 0, "magnetic_order": "antiferromagnetic"}, "notes_on_the_results": {"notes": ["The remaining notes are on the crystal's structure and ground state.", "The electrons with a U may settle in several states, and this is the lowest that a search found in this cell."]}, "run_times": {"this_property": ["Our DFT code, r²SCAN+U single point with density of states (32 atoms, 72 k-points, 648-point k-mesh for the density of states, spin-polarised): 79 s on 16 vCPUs (AMD EPYC)."]}}